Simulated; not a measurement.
{"formula": "Tl2Cu3PdF12", "space_group": "C2", "property": "magnetic ground state among collinear orders", "method": {"name": "r²SCAN+U (U = 3 eV on Cu)", "program": "dft", "known_error": "It can choose the wrong order, or give one to a crystal that really has none, and on three antiferromagnets of divalent Cu in our tests, r²SCAN with a U made the strongest coupling 1.3 to 1.9 times the measured one. Its competing phases and elements may have used any of our builds. Put on one zero, their energies agreed within 0.13 meV per atom in nine of ten, but about one magnetic run in fifty ended in another state."}, "notes": ["The moments are spins alone, and a site's is that within a sphere whose radius is about 0.4 of its atom's shortest bond.", "A label such as Cu1 counts that element's sites, in the structure's order.", "The values with spin–orbit coupling rest on a further run, with no atom moved and the spins started along c. All the others leave it out.", "The crystal's structure is within 0.1 Å of space group C2/m.", "In our tests on five chlorides and bromides, the gap in r²SCAN with a U was up to 1.5 eV too narrow. We have tested no fluoride, whose gap may be several eV too narrow.", "Where Cu is beyond divalent, the gap and the moments can be false: r²SCAN with a U gave both to LaCuO₃, whose films are paramagnetic metals (Wang et al., arXiv:2504.07369, 2025)."], "caution": "Some of these results are doubtful; see the notes after them.", "values": {"magnetic_order": "antiferromagnetic", "kind_of_order_is_decided_in_this_method": true, "net_moment_μB_per_formula_unit": 0.0, "site_moments_μB": {"Cu1": [0.81, -0.81], "Cu2": [0.8, -0.8], "F3": [0.09, -0.09]}, "with_spin_orbit": {"sizes_of_spin_moments_μB": {"Cu": 0.8}}, "without_it_on_the_same_k_points": {"sizes_of_spin_moments_μB": {"Cu": 0.8}}, "list_of_orders": [{"order": "spins opposed in 2/3 of the Cu–Cu pairs at 3.49 Å, 2/3 at 6.04 Å and 1/3 at 6.87 Å", "energy_meV_per_magnetic_atom": -15.4}, {"order": "spins opposed in 2/3 of the Cu–Cu pairs at 3.49 Å, 2/3 at 6.04 Å and 2/3 at 6.87 Å", "energy_meV_per_magnetic_atom": -15.3}, {"order": "the ground state's order (spins opposed in 2/3 of the Cu–Cu pairs at 3.49 Å, 1/3 at 6.04 Å and 1/3 at 6.87 Å)", "energy_meV_per_magnetic_atom": -15.0}, {"order": "spins opposed in 1/3 of the Cu–Cu pairs at 3.49 Å, 2/3 at 6.04 Å and 2/3 at 6.87 Å", "energy_meV_per_magnetic_atom": -7.8}, {"order": "parallel spins", "energy_meV_per_magnetic_atom": 0}]}, "structure": {"cell": {"a": 12.101, "b": 7.1, "c": 7.751, "beta": 121.89}, "sites": [["Tl", "4c", 0.1383, 0, 0.3049], ["Cu", "2a", 0, 0.501, 0], ["Cu", "4c", 0.2497, 0.2521, 0.0003], ["Pd", "2b", 0, 0.5018, 0.5], ["F", "4c", 0.0734, 0.5019, 0.3328], ["F", "4c", 0.1243, 0.6954, 0.0678], ["F", "4c", 0.1247, 0.3055, 0.0721], ["F", "4c", 0.1253, 0.3113, 0.6621], ["F", "4c", 0.1251, 0.6923, 0.6617], ["F", "4c", 0.1829, 0.0017, 0.9542]], "relaxed_in": "r²SCAN+U (U = 3 eV on Cu)", "starting_structure": "a calculated one from the Alexandria database"}, "ground_state": {"method": "r²SCAN+U", "program": "dft", "energy_above_hull_meV_per_atom": 28}, "notes_on_the_results": {"notes": ["By their coarse meshes of k-points, the list's energies can be several meV off.", "The crystal's relaxation began in space group R-3m with 18 atoms in the primitive cell, and didn't keep that symmetry.", "Spins are parallel out to 3.50 Å, and opposed in all of the Cu1–Cu2 pairs at 3.52 Å and in all of the Cu2–Cu2 pairs at 3.55 Å. The spins form (010) layers 1.8 Å apart, two up and two down.", "This is the lowest state found from seven collinear starts. The list's distances and energies, per Cu, are from rougher runs with fewer k-points, on the structure relaxed from parallel spins. With the two compared states relaxed and with the full k-points, this state lies 18.5 meV per Cu below parallel spins. The order that is lowest in the list has no final run to set against this one, so the pattern of the opposed spins is in doubt. The list leaves out further states, from 0.0 up.", "The electrons with a U may settle in several states, and this is the lowest that a search found in this cell."]}}